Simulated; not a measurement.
{"title": "F• breaking the Si–Si back bond of (*Si)(*SiF)₂SiF, on Si(110), with one F on each top Si atom", "sort": "a radical's attack on a back bond", "process": "chemical etching, by neutral molecules or atoms in a vacuum, with no ions, light or solvent", "equation": "(*Si)(*SiF)₂SiF + F(g) → (*SiF)₂SiF₂ + *Si•", "notation": "A star marks an atom that is bound to the rest of the solid, a dot a dangling bond, and (g) one molecule or atom in the gas.", "surface": "Si(110), with one F on each top Si atom. It was made from the H-ended face, with F in place of each H.", "molecules": ["F, fluorine atom"], "series": [{"series": "A radical breaks one of a surface atom's bonds (the surface: Si(110), with one F on each top Si atom; the site: 1; the bond: to *Si (a back bond); the atom's end groups: F; the atom's bonds to the solid: 3; the atom that the radical attacks: the reacting one)", "what_changes": "the etchant", "here": "F"}, {"series": "A radical breaks one of a surface atom's bonds (the etchant: F; the surface: Si(110), with one F on each top Si atom; the site: 1; the atom's end groups: F; the atom's bonds to the solid: 3; the atom that the radical attacks: the reacting one; the kind of bond: one to the solid)", "what_changes": "the bond", "here": "to *Si (a back bond)"}, {"series": "A radical breaks one of a surface atom's bonds (the etchant: F; the atom's end groups: F; the atom's bonds to the solid: 3; the atom that the radical attacks: the reacting one; the kind of bond: one to the solid)", "what_changes": "the surface and its site, and where an atom has unlike bonds the one that breaks", "here": "Si(110), with one F on each top Si atom; site 1; (*Si)(*SiF)₂SiF; bond to *Si (a back bond)"}, {"series": "A radical breaks one of a surface atom's bonds (the etchant: F; the surface: Si(110), with one F on each top Si atom; the site: 1; the atom's end groups at first: F; the atom that the radical attacks: the reacting one; the kind of bond: one to the solid; the earlier steps' gas: F₂)", "what_changes": "the number of earlier steps on that atom, and where an atom has unlike bonds the one that breaks", "here": "0, (*Si)(*SiF)₂SiF, bond to *Si (a back bond)"}], "method": {"slab": "The slab was cut from the bulk crystal, with 5 atomic layers and an H-capped back. The lowest layer and its H are held. For this record DFT relaxed all but the 24 held atoms of the slab's 84 (Si₆₀H₁₂F₁₂), in a periodic cell of 11.53 by 10.87 Å at 90° (1.25 nm²) that is 25 Å high.", "dft": "Plane-wave PAW DFT, with a cutoff of 570 eV (around which the plane waves fade out), a 2×2 mesh of k-points shifted from Γ by 0.5 and 0.5 of a step, Gaussian smearing of 0.01 eV and a dipole correction. Each gas is one molecule in a box, at the same cutoff. Structures were converged on r²SCAN+rVV10's own forces, to 0.03 eV/Å unless a doubt says otherwise, by our optimiser, in which a learned potential only chooses the next point. Each energy is then a single point with a search for lower electronic states, magnetic ones included. The values in HSE06-D3(BJ), rev-vdW-DF2 and RPBE are such single points on r²SCAN+rVV10's structures, and not those methods' own minima or saddles. RPBE has no dispersion term, so can put a state that dispersion binds, as it does a large adsorbed molecule, far too high.", "search": "Paths were searched with the potential PET-MAD (PET-MAD-S 1.6, learned from r²SCAN without spin), with D3(BJ) added. From 1 choice of reacting atoms it relaxed 80 poses with the bonds half made, tried to climb from 1 of them to saddles, and drove the bonds from 10 other starts, and found 6 paths, repeats included. One of the lowest paths was then tried in DFT. A lower path, or another reaction altogether, may exist. Any barrier between the gas and the path's start wasn't searched for in DFT. Beside those counts, a second search from 21 new starts, with another learned potential, offered DFT two further paths. Paths that begin after some other reaction were refused. That was so for 5 of the first search's tries, so another reaction may come first. The lowest product was also sought by a second search, from new starts.", "clusters": "A value “on a cluster” is the slab's in HSE06-D3(BJ), plus the named method's less HSE06-D3(BJ)'s on H15F2Si7, which is cut from each structure around the reacting atoms, with H on its 15 cut bonds. A gas is its own cluster. Those runs are the DFT code's, all-electron and scalar-relativistic, with the functionals in x2c-TZVPPall with added diffuse functions, and with no counterpoise correction. CCSD(T) is on restricted Hartree–Fock orbitals, with a frozen core and frozen natural orbitals, in x2c-TZVPPall, and MP2 adds the step to x2c-QZVPPall with diffuse functions, without extrapolating. Whatever the cluster leaves out, such as most of a molecule's binding by dispersion, stays the hybrid's. As a test of the cut, the change from r²SCAN+rVV10 to HSE06-D3(BJ) in the reaction energy differs by 0.03 eV between cluster and slab, or 1% of that value.", "zero_point_terms": "They are harmonic, from the vibrations of 9 atoms at and around the reacting bonds, with all the others held.", "warnings": "The optimiser's points go through the program's interface for dynamics, which can warn of a trajectory's energy whenever the search jumps to an unrelated structure. A real change of electronic state at a given structure shows against its single point, and is then listed as a doubt."}, "known_errors": ["For five abstractions of H from silanes and germane by H or Br atoms in the gas, whose measured activation energies are 0.03 to 0.22 eV, r²SCAN+rVV10 and HSE06-D3(BJ) gave no barrier, and CCSD(T) on r²SCAN+rVV10's paths was 67% too low, so all missed our mark. The highest step of one atom's removal didn't predict the measured activation energies of eight whole etches of Si and SiO₂, and missed our mark. Three of those, all by halogens or their atoms, had a stage for which no path to a stable product was found, and the other five were off by 0.8 eV on average (about 80%).", "In a random 44 steps with a whole barrier, a harder search from another seed moved that by a mean 0.04 eV (3%), and lowered no highest saddle by over 0.05 eV, but in two it found only a barrier 0.3 or 0.5 eV (5 or 48%) higher. Of eight with a partial or stray path, it lowered one by 1.05 eV (75% of those barriers' mean). Of 11 with no barrier, it gave a saddle in one. ", "Energies are electronic ones, extrapolated to no smearing, with no zero-point, thermal or entropy terms and no spin–orbit coupling. They hold for this slab and coverage, and the slab's size wasn't varied for this case."], "doubts": ["Semilocal DFT spreads an unpaired electron too widely, which usually lowers a radical's barriers, and can remove them."], "reacting_bonds": {"mechanism_searched": "The radical binds to the reacting Si atom, and the bond parts. An attack on the bond's other atom is another step.", "site_and_mechanism": "directly", "bonds_to_form": ["Si49–F85"], "bonds_to_break": ["Si49–Si46"]}, "outcome": "No barrier was found along this path. DFT followed it downhill to the reacted state. It starts 0.25 eV below the reactants apart, with the gas's nearest atom 3.0 Å from one of the surface's.", "values": [{"quantity": "barrier from the path's start to its end", "definition": "No saddle was found, in r²SCAN+rVV10. The other methods didn't test that.", "eV": {"r²SCAN+rVV10": 0.0}}, {"quantity": "reaction energy", "definition": "The energy of the path's end less that of the reactants apart. It's negative where the step releases energy. The product is the minimum in which this path ends, and may not be the lowest.", "eV": {"r²SCAN+rVV10": -3.58, "CCSD(T) on a cluster": -3.42, "HSE06-D3(BJ)": -3.32, "rev-vdW-DF2": -3.67, "RPBE": -3.21, "ωB97M-V on a cluster": -3.45}, "agreement": "The slab's 3 methods with dispersion agree on the sign, and span 0.35 eV, or 10% of r²SCAN+rVV10's value. RPBE, without dispersion, has the same sign as r²SCAN+rVV10.", "zero_point_term_to_add_eV": {"r²SCAN+rVV10": 0.06}}], "notes": ["A separate search over sites and conformers found no product of this equation alone that lies more than 0.05 eV below this path's."], "states": {"about": "All of these are r²SCAN+rVV10's, unless a key names another method. An atom's number is its place in the cell, and a bonded neighbour is any atom within about 1.3 times the sum of the covalent radii, which at a saddle can be a mere contact. Energies count from the surface before the step, with any arriving gas far away. Bader's charges are left out where their basins were doubtful, and on a slab with covalent bonds between like atoms, where their signs can mislead. Löwdin's are on another scale, and are too positive by the electrons that their orbitals miss, as their mean shows. Atoms' moments are Hirshfeld's. A slab's gap and edges are those of the whole thin slab at its k-points, surface states and underside included, so they aren't the material's own. Those points omit Γ, so they can overstate even the slab's gap, and serve only to compare states. The dipole is the whole cell's, and is positive where its positive end is on top.", "in_order": [{"state": "the surface before the step", "is": "a minimum", "lengths_Å": {"Si49–Si46": 2.36}, "bonded_neighbours_Å": {"Si46": "Si28 2.35, Si37 2.36, Si39 2.36, Si49 2.36", "Si49": "F73 1.60, Si56 2.35, Si58 2.35, Si46 2.36"}, "loewdin_charges_e": {"Si46": -0.01, "Si49": 0.64, "mean of all atoms": 0.05}, "gap_eV": {"r²SCAN+rVV10": 1.99, "HSE06-D3(BJ)": 2.42}, "band_edges_from_the_vacuum_eV": {"r²SCAN+rVV10": {"highest_filled": -6.98, "lowest_empty": -5.0}, "HSE06-D3(BJ)": {"highest_filled": -7.35, "lowest_empty": -4.93}}, "dipole_e_Å": -1.2}, {"state": "the arriving gas", "is": "an atom of F", "bonded_neighbours_Å": {"F85": "none"}, "loewdin_charges_e": {"F85": 0.0, "mean of all atoms": 0.0}, "moments_muB": {"molecule": 1.0, "F85": 1.0}}, {"state": "the path's start", "is": "no minimum, but the point from which DFT's free relaxation began, as the potential's search placed it", "energy_eV": -0.25, "lengths_Å": {"Si49–F85": 3.52, "Si49–Si46": 2.38}}, {"state": "the path's end", "is": "a minimum", "energy_eV": -3.58, "lengths_Å": {"Si49–F85": 1.59, "Si49–Si46": 3.56}, "bonded_neighbours_Å": {"Si46": "Si28 2.33, Si37 2.34, Si39 2.34", "Si49": "F85 1.59, F73 1.60, Si58 2.36, Si56 2.36", "F85": "Si49 1.59"}, "loewdin_charges_e": {"Si46": 0.04, "Si49": 1.2, "F85": -0.45, "mean of all atoms": 0.05}, "moments_muB": {"cell": 1.0, "Si46": 0.5}, "gap_eV": {"r²SCAN+rVV10": 1.11, "HSE06-D3(BJ)": 1.47}, "dipole_e_Å": -1.24}]}, "structures": {"about": "Positions in Å of the reacting groups and the atoms that hold them, with the vacuum along +z. The minima and saddles are r²SCAN+rVV10's. The slab is periodic in its plane, so two bonded atoms may be printed a cell apart.", "the path's start": "Si28 5.76 4.08 11.05; Si37 3.84 1.36 12.98; Si39 7.67 1.36 12.98; Si46 5.75 2.75 13.00; Si49 5.75 4.09 14.97; Si56 3.82 5.44 14.94; Si58 7.68 5.44 14.94; F73 5.75 3.05 16.18; F85 5.77 5.25 18.29", "the path's end": "Si28 5.77 4.09 11.02; Si37 3.84 1.34 12.99; Si39 7.69 1.34 12.99; Si46 5.77 2.66 12.86; Si49 5.77 4.62 15.83; Si56 3.76 5.54 14.99; Si58 7.77 5.54 14.99; F73 5.76 3.02 15.78; F85 5.76 5.00 17.37"}, "run_times": ["r²SCAN+rVV10 relaxation, with the learned potential PET-MAD choosing the steps, 5 runs (84 to 85 atoms): 102 to 1,219 s each on 16 vCPUs (AMD EPYC, Intel Xeon).", "r²SCAN+rVV10 single point, with a search for lower electronic states, 7 runs (84 to 85 atoms): 156 to 748 s each on 16 vCPUs (AMD EPYC, Intel Xeon).", "search for the step's paths with the learned potential PET-MAD and D3(BJ) (85 atoms): 613 s on 16 vCPUs (Intel Xeon).", "starts for a second search with the learned potential PET-MAD and D3(BJ) (85 atoms): 143 s on 8 vCPUs (AMD EPYC).", "searches for saddles and their ends with a learned potential, and not DFT (85 atoms): 39 s on one shared H100.", "single points on a second search's paths with the learned potential PET-MAD and D3(BJ) (85 atoms): 68 s on 4 vCPUs (AMD EPYC).", "r²SCAN+rVV10 relaxation of a molecule in the DFT code, with the learned potential PET-MAD choosing the steps (1 atoms): 19 s on 8 vCPUs (AMD EPYC).", "r²SCAN+rVV10 single point of a molecule in the DFT code, with a search for lower electronic states (1 atoms): 22 s on 8 vCPUs (AMD EPYC).", "r²SCAN+rVV10 search for saddles and their ends in the DFT code, with the learned potential PET-MAD choosing the steps (85 atoms): 3,463 s on 16 vCPUs (Intel Xeon).", "search for the lowest product with the learned potential PET-MAD and D3(BJ) (85 atoms): 166 s on 16 vCPUs (AMD EPYC).", "first guesses at the step's saddles with the learned potential PET-MAD and D3(BJ) (85 atoms): 159 s on 16 vCPUs (AMD EPYC).", "relaxations with a learned potential, and not DFT (85 atoms): 11 s on one shared H100.", "checks of the proposed structures with the learned potential PET-MAD and D3(BJ) (85 atoms): 22 s on 8 vCPUs (AMD EPYC).", "rev-vdW-DF2 single point of a molecule in the DFT code, with a search for lower electronic states (1 atoms): 17 s on 8 vCPUs (AMD EPYC).", "RPBE single point of a molecule in the DFT code, with a search for lower electronic states (1 atoms): 8 s on 8 vCPUs (AMD EPYC).", "HSE06-D3(BJ) single point of a molecule in the DFT code, with a search for lower electronic states (1 atoms): 10 s on 8 vCPUs (AMD EPYC).", "rev-vdW-DF2 single point, with a search for lower electronic states, 2 runs (84 to 85 atoms): 93 to 101 s each on 16 vCPUs (AMD EPYC, Intel Xeon).", "RPBE single point, with a search for lower electronic states, 2 runs (84 to 85 atoms): 64 to 77 s each on 16 vCPUs (AMD EPYC, Intel Xeon).", "HSE06-D3(BJ) single point, with a search for lower electronic states, 2 runs (84 to 85 atoms): 16 to 17 s each on one H100.", "r²SCAN+rVV10 force constants by finite differences in the DFT code, 2 runs (84 to 85 atoms): 943 to 2,092 s each on 16 vCPUs (Intel Xeon).", "r²SCAN+rVV10 force constants by finite differences in the DFT code (1 atoms): 24 s on 8 vCPUs (AMD EPYC).", "single points of a molecule or a capped cluster in HSE06-D3(BJ), ωB97M-V, r²SCAN+rVV10, in a triple-zeta basis, in the DFT code, 3 runs (1 to 24 atoms): 3 to 53 s each on 8 vCPUs (AMD EPYC, Intel Xeon).", "CCSD(T) of a molecule or a capped cluster in a triple-zeta basis, with MP2 in a quadruple-zeta one, in the DFT code (23 atoms): 147 s on 16 vCPUs (AMD EPYC).", "CCSD(T) of a molecule or a capped cluster in a triple-zeta basis, with MP2 in a quadruple-zeta one, in the DFT code (1 atoms): 5 s on 8 vCPUs (AMD EPYC).", "CCSD(T) of a molecule or a capped cluster in a triple-zeta basis, with MP2 in a quadruple-zeta one, in the DFT code (24 atoms): 167 s on 32 vCPUs (AMD EPYC)."]}